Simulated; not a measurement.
{"formula": "Th5Sb4As", "space_group": "R-3m", "property": "electric field gradients and quadrupole couplings", "method": {"name": "r²SCAN+rVV10", "program": "dft", "known_error": "In our tests on 74 crystals, 83 quadrupole couplings of various elements lay typically 10% from the measured ones, and within 25% four times in five, though small ones can be far off."}, "notes": ["The gradients are for atoms at rest. Vzz is the tensor's principal value of largest size. A coupling is the size of eQVzz/h, for the isotope's tabulated quadrupole moment Q (Stone, IAEA, INDC(NDS)-0833, 2021). A site's number counts its element's sites in the structure's order.", "Spin–orbit coupling is left out, which can move the gradients at and beside Th and Sb. In our tests it moved some heavy elements' by next to nothing, and Bi's in Bi₂Se₃ by over half.", "We haven't compared a gradient at Th1, Th2 and Th3 with measurement, so the known error doesn't cover it."], "caution": "Some of these results are doubtful; see the notes after them.", "structure": {"cell": {"a": 4.418, "c": 54.892}, "sites": [["Th", "3a", 0, 0, 0], ["Th", "6c", 0, 0, 0.1957], ["Th", "6c", 0, 0, 0.4016], ["Sb", "6c", 0, 0, 0.1026], ["Sb", "6c", 0, 0, 0.2991], ["As", "3b", 0, 0, 0.5]], "relaxed_in": "r²SCAN+rVV10", "starting_structure": "a guess, made by putting other elements into another crystal's structure, and relaxing or resizing it with learned potentials"}, "values": {"sites": {"Th1": {"Vzz_1e21_V_per_m2": -0.23, "asymmetry": 0.0, "isotope": "229Th", "quadrupole_coupling_size_MHz": 17.2, "highest_NQR_line_MHz": 5.16}, "Th2": {"Vzz_1e21_V_per_m2": 1.97, "asymmetry": 0.0, "isotope": "229Th", "quadrupole_coupling_size_MHz": 148, "highest_NQR_line_MHz": 44.3}, "Th3": {"Vzz_1e21_V_per_m2": 0.29, "asymmetry": 0.0, "isotope": "229Th", "quadrupole_coupling_size_MHz": 21.5, "highest_NQR_line_MHz": 6.46}, "Sb1": {"Vzz_1e21_V_per_m2": -0.29, "asymmetry": 0.0, "isotope": "121Sb", "quadrupole_coupling_size_MHz": 3.8, "highest_NQR_line_MHz": 1.14}, "Sb2": {"Vzz_1e21_V_per_m2": 0.76, "asymmetry": 0.0, "isotope": "121Sb", "quadrupole_coupling_size_MHz": 9.95, "highest_NQR_line_MHz": 2.99}, "As": {"Vzz_1e21_V_per_m2": -0.19, "asymmetry": 0.0, "Vzz_axis": "along c", "isotope": "75As", "quadrupole_coupling_size_MHz": 1.41, "highest_NQR_line_MHz": 0.705}}}, "ground_state": {"method": "r²SCAN+rVV10", "program": "dft", "energy_above_hull_meV_per_atom": 8, "magnetic_order": "none"}, "notes_on_the_results": {"notes": ["At As, a coarser mesh of k-points changes the gradient by 12%.", "By Löwdin's projections, As's p orbital along the axis of Vzz holds 1.28 electrons, and the two across it 1.26 each on average. These counts move charge from anions to cations, so they compare only between sites with like neighbours, and to about 0.03 electron. In our tests an imbalance of under 0.2 electron followed the gradient poorly.", "At Th1, Th2, Th3, Sb1 and Sb2, a coarser mesh of k-points may change the gradient by up to a quarter, or by 0.04 × 10²¹ V/m² where it is small."]}, "run_times": {"this_property": ["r²SCAN+rVV10 single point with electric field gradients, 2 runs (10 atoms): 18 s (675 k-points) and 37 s (1,568 k-points) on 16 vCPUs (Intel Xeon).", "r²SCAN+rVV10 single point (10 atoms, 361 k-points): 17 s on 16 vCPUs (Intel Xeon).", "Together these used 19 vCPU-minutes."]}}